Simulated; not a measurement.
{"step": "SiBr3Cl* → SiBr3* + Cl*", "face": "Mo₃Si(110)", "about": "Part of a network of reactions for the thermal atomic layer deposition of Mo3Si on itself. The slab was cut from the crystal at rev-vdW-DF2's lattice (a = 4.891 Å), and is 6.7 Å thick, with its lowest 44% of atoms held and Si outermost. In rev-vdW-DF2 it had the lowest surface energy of 15 endings of 5 low-index faces that aren't polar, each in its smallest cell, at chemical potentials midway between those of the film's equilibria with its two neighbouring solids. In rev-vdW-DF2's tests of this slab with Cl, CO and an adatom, a finer k-mesh than the energies' moved an energy of adsorption by up to 0.008 eV (0.5%), a wider cell (where the site was the same) by 0.005 eV (0.3%), and more held layers by 0.05 eV (3.1%), where the percentages are of those energies' mean size.", "method": "Plane-wave PAW DFT in our DFT code. rev-vdW-DF2 made the structures and vibrations, from starts that learned potentials proposed, and r²SCAN+rVV10, optB88-vdW and RPBE are single points on those structures. optB88-vdW is close kin to rev-vdW-DF2, so their agreement shows little, and RPBE has no dispersion, so it binds large fragments too weakly. A star marks what is adsorbed. Each fragment is alone in its cell on a clean face, where a film that grows is crowded and rough. Energies are electronic, with no zero-point energy unless they say so. The slab is Mo48Si24, with its lowest 32 atoms held, in a cell of 1.35 nm² by 25 Å, with a dipole correction. Its k-mesh is 2×2 shifted for structures and 3×3 shifted for energies, which are extrapolated from a Gaussian smearing of 0.2 eV. Each energy had a search for lower electronic states. rev-vdW-DF2's also tested for a magnet, and the other methods have spin only where it found one. Wavenumbers are with the slab held still, so by the reduced mass the stretch of a bond to one of its atoms is too low, by up to about half where that atom is much the lighter. Reactants and products are each at their lowest found, and apart, from runs that aren't among those timed here. For a metal complex that any cycle doses, a whole silane, H2, O2, O3 and N2O, that is only among the forms in which it lands from the gas. Free molecules and solids were relaxed in rev-vdW-DF2 too, in cells and meshes of their own, and each method has one cutoff for them and the slab. Atoms count as bonded within 1.22 times the sum of their covalent radii plus 0.1 Å, and hollows of different stacking aren't told apart.", "search": "The learned potential PET-MAD began 18 scans and 40 guesses with the bonds half made, and refined the lowest. Another learned potential climbed from 32 copies of the lowest tops. DFT tried 1 of the lowest paths, and a lower one may exist. Moves between sites and conformers are taken to be faster than the step. One calculator jumped between all these structures, which is the likely cause of any warning on its trajectory's energy.", "known_errors": ["Against 15 barriers of small molecules on Ru, Rh, Ir and NiAl, derived from measurements (three are those of functionals that match molecular beams, one of them RPBE), the mean absolute error was 0.41 eV (46% of the mean size) in rev-vdW-DF2, 0.50 (55%) in r²SCAN+rVV10, 0.35 (39%) in optB88-vdW and 0.16 (18%) in RPBE. On average rev-vdW-DF2 put the 7 from the gas 0.56 eV (77%) too low, the 5 splittings on the surface 0.29 eV (31%) too low and the 3 recombinations 0.28 eV (22%) too high. In rev-vdW-DF2, 29 differences between them of over 0.2 eV (0.87 on average) were 58% off, and 86% had the right sign. So rev-vdW-DF2 missed our pass mark (0.2 eV and 25%, with differences under 50% off and 85% right in sign). RPBE met it. Trends between faces are barely tested. No measured case had a halogen, a precursor or a large ligand, or was on Mo or a silicide.", "A random 162 steps were searched again on PET-MAD alone, about three times as hard and from another seed. In rev-vdW-DF2 its top was over 0.1 eV lower (about 14% of a typical barrier) in 24, and that much higher in 11. Only 10 of the lower ones were converged saddles that lead to the products, and those were at most 0.5 eV lower.", "As a test of the program alone, VASP made r²SCAN+rVV10 single points on the same structures for 1099 steps of smaller fragments without spin. Its barriers differed from our DFT code's by a mean 0.004 eV (0.6% of their mean size), and by at most 0.03."], "outcome": "The top is a saddle that was converged on DFT's forces, with a negative curvature along its mode. DFT relaxations from its two sides gave the structures before and after it. Those could stop at 0.05 eV/Å, so either may be a shelf and no true minimum. It's the highest point of a path of several stages, not all of which DFT followed. The reactants are still whole on both sides of this saddle, so it only changes how they're bound. A further search went on from there towards the products, and its top lies 0.99 eV lower in rev-vdW-DF2.", "top_above_the_reactants_eV": {"rev-vdW-DF2": 0.19, "r²SCAN+rVV10": 0.29, "optB88-vdW": 0.21, "RPBE": 0.3, "range": "0.11 eV, 44% of their mean size (0.10 eV without RPBE)"}, "top_above_the_free_molecule_eV": {"rev-vdW-DF2": -0.44, "r²SCAN+rVV10": -0.37, "optB88-vdW": -0.5, "RPBE": 0.73, "range": "1.23 eV, 241% of their mean size (0.13 eV without RPBE)", "signs": "differ, but only by RPBE's"}, "reaction_energy_eV": {"rev-vdW-DF2": -1.42, "r²SCAN+rVV10": -1.25, "optB88-vdW": -1.36, "RPBE": -1.13, "range": "0.29 eV, 22% of their mean size (0.17 eV without RPBE)", "signs": "agree"}, "rates": {"about": "By transition-state theory, at kT/h over the highest in free energy of the top and the two sides, with no tunnelling, diffusion or count of equivalent paths. Where two fragments meet, a constant is per site, and is to be multiplied by both coverages. The adsorbate's atoms vibrate harmonically on a rigid slab, with imaginary modes and those under 50 cm⁻¹ raised to that, which understates the entropy of what is loosely bound.", "°C": [200, 300, 400], "forward": {"rev-vdW-DF2_zero_point_change_to_the_top_eV": -0.02, "rev-vdW-DF2_prefactor_over_the_top_at_300_°C_per_s": "1.9e+12", "log10_rate_constant_per_s": {"rev-vdW-DF2": [10.4, 10.7, 11.0], "r²SCAN+rVV10": [9.3, 9.9, 10.2], "optB88-vdW": [10.2, 10.6, 10.8], "RPBE": [9.2, 9.7, 10.1], "range": [1.2, 1.0, 0.9], "range_without_RPBE": [1.1, 0.8, 0.8]}}, "backward": {"rev-vdW-DF2_zero_point_change_to_the_top_eV": 0.01, "rev-vdW-DF2_prefactor_over_the_top_at_300_°C_per_s": "1.9e+12", "log10_rate_constant_per_s": {"rev-vdW-DF2": [-4.9, -1.9, 0.2], "r²SCAN+rVV10": [-4.2, -1.3, 0.7], "optB88-vdW": [-4.5, -1.6, 0.4], "RPBE": [-3.1, -0.4, 1.5], "range": [1.8, 1.5, 1.3], "range_without_RPBE": [0.7, 0.6, 0.5]}}, "from_the_gas": {"about": "Of an ideal gas that is trapped at every collision, and then either leaves or takes this step, on 15 sites a nm².", "collisions_per_site_and_s_at_10_Pa": [4600.0, 4200.0, 3900.0], "log10_chance_per_collision": {"rev-vdW-DF2": [-0.6, -1.1, -1.5], "r²SCAN+rVV10": [-1.2, -1.7, -2.0], "optB88-vdW": [-0.2, -0.7, -1.1], "RPBE": [-12.8, -11.3, -10.2], "range": [12.6, 10.6, 9.1], "range_without_RPBE": [1.0, 1.0, 0.9]}}}, "in_rev-vdW-DF2": {"apart": {"SiBr3Cl*": "Br to 1 Mo (×2)", "SiBr3*": "Si to 1 Mo and 1 Si; Br to 1 Mo (×2)", "Cl*": "Cl to 1 Mo and 1 Si"}, "along_the_path": {"before": {"eV_against_the_top_on_the_structures_mesh": -0.13, "parting_Cl1–Si2_Å": 2.05, "bonded": "Br to 1 Mo"}, "top": {"eV_against_the_top_on_the_structures_mesh": 0.0, "parting_Cl1–Si2_Å": 2.12, "bonded": "Cl to 1 Mo; Br to 1 Mo"}, "after": {"eV_against_the_top_on_the_structures_mesh": -1.34, "parting_Cl1–Si2_Å": 2.2, "bonded": "Cl to 1 Mo; Si to 1 Si; Br to 1 Mo (×2)"}}, "at_the_top": {"bonds_to_the_slab_Å": {"Cl1–Mo(s)": [2.8], "Br5–Mo(s)": [2.74]}, "own_bonds_Å": {"Cl1–Si2": 2.12, "Si2–Br3": 2.25, "Si2–Br4": 2.24, "Si2–Br5": 2.36}, "bader_charge_e": -0.23, "bader_charges_e": {"Cl1": -0.71, "Si2": 2.19, "Br3": -0.59, "Br4": -0.61, "Br5": -0.5}, "work_function_eV": {"clean": 4.7, "with_it": 4.63}, "d_band_centre_of_the_bonded_atoms_when_clean_eV": -0.28, "largest_move_of_a_slab_atom_Å": 0.09, "wavenumbers_cm-1": "67i 22 27 36 54 63 84 110 127 130 147 195 376 411 455", "structure_Å": "Cl1 0.00 0.00 2.28; Si2 0.77 1.83 3.01; Br3 3.02 1.80 3.12; Br4 0.13 1.82 5.15; Br5 -0.54 3.63 2.20; Mo(s) 0.17 0.21 -0.50; Mo(s) -0.68 3.25 -0.51"}}, "notes": ["SiBr3Cl* is taken as it lands from the gas, with no full bond from its Si to the slab. A form with one may be much lower, and may be the one in which it lands on another face.", "In RPBE the reactant lies above the free molecule at this structure, so that method's rates here mean little."], "run_times": ["a search for a fragment's poses with the learned potential PET-MAD (77 atoms): 599 s on 16 vCPUs (AMD EPYC).", "a search for a step's saddles with the learned potential PET-MAD, 2 runs (77 atoms): 1,381 to 1,994 s each on 16 vCPUs (AMD EPYC).", "rev-vdW-DF2 search for a saddle and its ends in our DFT code, with the learned potential PET-MAD choosing the steps, 2 runs (77 atoms): 512 to 762 s each on 16 vCPUs (AMD EPYC).", "rev-vdW-DF2 relaxation of a slab in our DFT code (72 atoms): 31 s on 16 vCPUs (AMD EPYC).", "rev-vdW-DF2 single point on a slab in our DFT code, with a search for lower electronic states, 3 runs (72 to 77 atoms): 15 to 421 s each on 16 vCPUs (AMD EPYC).", "r²SCAN+rVV10 single point on a slab in our DFT code, with a search for lower electronic states, 2 runs (72 to 77 atoms): 108 to 275 s each on 16 vCPUs (AMD EPYC, Intel Xeon).", "optB88-vdW single point on a slab in our DFT code, with a search for lower electronic states, 2 runs (72 to 77 atoms): 43 to 85 s each on 16 vCPUs (AMD EPYC).", "RPBE single point on a slab in our DFT code, with a search for lower electronic states, 2 runs (72 to 77 atoms): 35 to 73 s each on 16 vCPUs (AMD EPYC).", "searches for saddles and their ends with a learned potential, and not DFT (77 atoms): 25 s on one shared H100.", "rev-vdW-DF2 force constants of an adsorbate by finite differences in our DFT code (77 atoms): 583 s on 16 vCPUs (AMD EPYC)."]}